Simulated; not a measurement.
{"formula": "LaAgOTe", "space_group": "P4/nmm", "property": "point defect", "of": {"defect": "N on O's site"}, "method": {"name": "DD-RSH-CAM supercell at one k-point, with the atoms held where r²SCAN left them after a search in PBEsol, and corrected for its size", "program": "VASP 6.6.1, with our DFT code for the band gap and the permittivities, and pydefect 0.10.1 for the correction", "known_error": "Four deep acceptors' levels were 0.4 to 1.2 eV deeper than measured."}, "notes": ["Charges from +1 to −1 were calculated, in a supercell of 48 atoms whose images lie 9.5 Å apart. There, at one mean-value k-point, away from Γ, VASP relaxed ten defect structures with PBEsol, and then, with r²SCAN, the best at each charge that the defect held. A relaxation stops, often at its first step in the second functional, once it is predicted to gain under 4 meV more in the first or 8 meV in the second, and that gain is counted. One that runs out of steps may have up to 50 meV left. The size correction (after Kumagai and Oba) uses a static permittivity of 17 to 21 by axis.", "Only the nearest neighbours are listed, so longer bonds may be left out.", "The remaining notes are on the crystal's structure and ground state.", "r²SCAN puts Cu's and Ag's filled d levels too high, so such a compound's gap is typically 0.6 to 1.1 eV too narrow, and can close.", "With spin–orbit coupling a gap in r²SCAN is usually too narrow, so it needn't be nearer the real one than the gap without."], "caution": "Some of these results are doubtful; see the notes after them.", "structure": {"origin_choice": 2, "cell": {"a": 4.236, "c": 9.983}, "sites": [["Ag", "2a", 0.75, 0.25, 0], ["La", "2c", 0.25, 0.25, 0.3838], ["O", "2b", 0.75, 0.25, 0.5], ["Te", "2c", 0.25, 0.25, 0.802]], "relaxed_in": "r²SCAN", "starting_structure": "a calculated one, made by putting other elements into a structure from the Materials Project or the Crystallography Open Database and relaxing it with the learned potential PET-OMat"}, "values": {"host_band_gap_eV": 2.7, "stable_charges": [0, -1], "transition_levels": [{"charges": "0/-1", "above_valence_band_eV": 0.03, "below_conduction_band_eV": 2.67, "kind": "shallow acceptor"}]}, "ground_state": {"method": "r²SCAN", "program": "our DFT code", "energy_above_hull_meV_per_atom": 0, "magnetic_order": "none"}, "notes_on_the_results": {"notes": ["VASP then ran DD-RSH-CAM on two of the defect's structures and on the perfect cell, with the atoms held. Those are the states that were stable in r²SCAN or might become so, and the hybrid hasn't tested any other charge. The valence-band top is the perfect cell's highest level, moved by r²SCAN's step from its k-point to the true top, and the gap of 2.7 eV is DD-RSH-CAM's by our DFT code. These values leave out spin–orbit coupling, which narrows the ground state's gap by 0.23 eV. DD-RSH-CAM's share of exact exchange falls from 100% at short range to 13% at long range, which is the inverse of the crystal's electronic permittivity, and is half way between at 0.4 Å.", "As the Fermi level rises through the gap, the defect's charge goes from 0 to −1. (0/−1) is shallow: no deeper state of its hole was found, and a hydrogen-like model with a calculated band mass of 0.71 free-electron masses binds it by roughly 0.025 eV. No positive state was found to be stable in the gap.", "Counting from the valence-band top, the study from r²SCAN's energies, in HSE06's gap of 2.4 eV, has (0/−1) shallow, about 0.025 eV from the valence-band top by a hydrogen-like model.", "At a charge of −1, it has 4 La at 2.35 Å, where O had 4 La at 2.41 Å.", "In DD-RSH-CAM some of the charge is in a band at a charge of 0, so that state is left out.", "Much of the conduction-band bottom lies on La, whose 4f levels r²SCAN misplaces, so the defect's levels are less sure than usual.", "These further numbers aren't settled. A state at a charge of 0 isn't counted, since some of the charge is in a band. If it is counted, then by DD-RSH-CAM's own states, at 0 and −1, (0/−1) lies 0.23 eV above the valence-band top. The energy of so spread a hole depends on the cell. At its one k-point, the perfect crystal's highest filled level lies 0.13 eV below the valence-band top, and the hole gains up to 0.24 eV by exchange with itself.", "A shallow level's depth isn't the hybrid's own, since the model takes its mass and permittivity from the study in r²SCAN. In our tests on nine oxides of Zn, Cd or main-group metals, DD-RSH-CAM's gap was always wider than the measured one, by 0.7 eV on average. So this gap may be too wide, and levels may lie nearer one edge or both than is given."]}, "run_times": {"this_property": ["Our DFT code, r²SCAN DFPT permittivity and Born charges with their ground state (8 atoms, 100 k-points, further k-points of its own for the field's response): 22 s on 16 vCPUs (AMD EPYC).", "Our DFT code, RPA@r²SCAN dielectric matrix at one q-point with its ground state (8 atoms, 4 k-points, 747 empty bands, 150 eV screening cutoff): 24 s on 16 vCPUs (Intel Xeon).", "Our DFT code, DD-RSH-CAM single point (8 atoms, 64 k-points): 52 s on 16 vCPUs (Intel Xeon).", "Our DFT code, DD-RSH-CAM's screened stand-in single point with band energies (8 atoms, 64 k-points, bands at 2 k-points): 88 s on 16 vCPUs (Intel Xeon).", "Our DFT code, r²SCAN single point (8 atoms, 64 k-points): 4 s on 4 vCPUs (AMD EPYC).", "Our DFT code, HSE06 single point with band energies (8 atoms, 64 k-points, bands at 2 k-points): 66 s on 16 vCPUs (Intel Xeon).", "Our DFT code, r²SCAN single point with band energies (8 atoms, 147 k-points, bands at 4 k-points): 6 s on 4 vCPUs (AMD EPYC).", "Our DFT code, r²SCAN DFPT Γ-point phonons, permittivity and Born charges with their ground state (8 atoms, 100 k-points, further k-points of its own for the field's response): 32 s on 16 vCPUs (AMD EPYC).", "pydefect, finite-size charge corrections, 10 runs: 2 to 3 s each on 4 vCPUs, summing to 21 s.", "Its runs, timed or not, include those on the perfect crystal, and the semilocal search for the defect's structures."]}}